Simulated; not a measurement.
{"formula": "Ba5In4Sb6", "space_group": "Pmmn", "property": "spin–orbit splittings at the band edges", "method": {"name": "r²SCAN with spin–orbit coupling", "program": "dft", "known_error": "In our tests on 11 semiconductors with no atom heavier than tellurium, r²SCAN's split-off energies were typically 5% under the measured ones (in Carrier and Wei, arXiv:cond-mat/0403409), while its gaps are usually too narrow, and its spin splittings have had only one test against measurement (Sakano et al., arXiv:1205.3005)."}, "notes": ["The bands, and so the gap, were made self-consistent with spin–orbit coupling, with no atom moved.", "The crystal has an inversion, which with time reversal keeps every level twofold, so no band's spins are split.", "Coordinates of k are in the reciprocal axes of the conventional cell.", "The remaining notes are on the crystal's structure and ground state.", "Without spin–orbit coupling, a narrow gap in r²SCAN+rVV10 of a compound of Sb, Te, Hg or Tl can be too wide as well as too narrow."], "values": {"r²SCAN_gap_without_the_coupling_eV": 0.59, "r²SCAN_gap_with_the_coupling_eV": 0.53, "valence_top_at": "Γ", "conduction_bottom_at": "near k = (0.46, 0, 0.5)", "valence_spin_splitting_meV": 0, "valence_spin_splitting_coefficient_α_eV_Å": 0, "conduction_spin_splitting_meV": 0, "conduction_spin_splitting_coefficient_α_eV_Å": 0}, "structure": {"origin_choice": 2, "cell": {"a": 14.35, "b": 18.44, "c": 8.311}, "sites": [["Ba", "2a", 0.25, 0.25, 0.0721], ["Ba", "2b", 0.25, 0.75, 0.7067], ["Ba", "4e", 0.25, 0.0022, 0.7392], ["Ba", "4f", 0.6004, 0.25, 0.736], ["Ba", "8g", 0.0867, 0.5007, 0.2401], ["In", "8g", 0.0654, 0.6691, 0.8982], ["In", "8g", 0.0954, 0.1722, 0.5667], ["Sb", "4e", 0.25, 0.1167, 0.398], ["Sb", "4e", 0.25, 0.6256, 0.0561], ["Sb", "8g", 0.0782, 0.6172, 0.5766], ["Sb", "8g", 0.0855, 0.1206, 0.9057]], "relaxed_in": "r²SCAN+rVV10", "starting_structure": "a measured one from the Crystallography Open Database"}, "ground_state": {"method": "r²SCAN+rVV10", "program": "dft", "energy_above_hull_meV_per_atom": 0, "magnetic_order": "none"}, "notes_on_the_results": {"notes": ["Without the coupling, neither edge is a threefold level that lies clear of the other bands, so no split-off energy is given."]}, "run_times": {"this_property": ["r²SCAN single point, 2 runs (60 atoms): 19 s (6 k-points) and 72 s (24 k-points) on 16 vCPUs (Intel Xeon).", "r²SCAN single point with band energies, 3 runs (60 atoms, 12 k-points): from 37 s (bands at 7 k-points) to 2.6 min (bands at 24 k-points) on 16 vCPUs (Intel Xeon), summing to 5.3 min.", "r²SCAN+SOC single point with band energies (60 atoms, 8 k-points, with a search for the band edges over many further k-points): 4.8 min on 16 vCPUs (Intel Xeon).", "Together these used 3.1 vCPU-hours."]}}